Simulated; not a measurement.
{"formula": "NbNiZn", "space_group": "P-62m", "property": "electric field gradients and quadrupole couplings", "method": {"name": "r²SCAN", "program": "our DFT code", "known_error": "In our tests on 74 crystals, 83 quadrupole couplings of various elements lay typically 10% from the measured ones, and within 25% four times in five, though small ones can be far off."}, "notes": ["The gradients are for atoms at rest. Vzz is the tensor's principal value of largest size. A coupling is the size of eQVzz/h, for the isotope's tabulated quadrupole moment Q (Stone, IAEA, INDC(NDS)-0833, 2021). A site's number counts its element's sites in the structure's order."], "caution": "Some of these results are doubtful; see the notes after them.", "values": {"sites": {"Nb": {"Vzz_1e21_V_per_m2": -2.05, "asymmetry": 0.34, "Vzz_axis": "at right angles to c", "isotope": "93Nb", "quadrupole_coupling_size_MHz": 15.9, "highest_NQR_line_MHz": 2.62}, "Ni1": {"Vzz_1e21_V_per_m2": 2.13, "asymmetry": 0.0, "isotope": "61Ni", "quadrupole_coupling_size_MHz": 8.34, "highest_NQR_line_MHz": 4.17}, "Ni2": {"Vzz_1e21_V_per_m2": 0.48, "asymmetry": 0.0, "isotope": "61Ni", "quadrupole_coupling_size_MHz": 1.87, "highest_NQR_line_MHz": 0.933}, "Zn": {"Vzz_1e21_V_per_m2": 2.43, "asymmetry": 0.91, "isotope": "67Zn", "quadrupole_coupling_size_MHz": 7.15, "highest_NQR_line_MHz": 1.92}}}, "structure": {"cell": {"a": 7.209, "c": 2.748}, "sites": [["Nb", "3f", 0.376, 0, 0], ["Ni", "1a", 0, 0, 0], ["Ni", "2d", "1/3", "2/3", 0.5], ["Zn", "3g", 0.712, 0, 0.5]], "relaxed_in": "r²SCAN", "starting_structure": "a calculated one from the Alexandria database"}, "ground_state": {"method": "r²SCAN", "program": "our DFT code", "energy_above_hull_meV_per_atom": 30, "magnetic_order": "none"}, "notes_on_the_results": {"notes": ["At Nb, a coarser mesh of k-points changes the gradient by 6%.", "By Löwdin's projections, Nb's d orbitals hold 4.72 electrons, and dxy + dx²−y² − (dxz + dyz)/2 − dz² is +0.10, with z along the axis of Vzz. These counts move charge from anions to cations, so they compare only between sites with like neighbours, and to about 0.03 electron. A positive imbalance makes Vzz more positive, but uneven p orbitals, which aren't counted, often outweigh it.", "The gradient at Ni1 and Ni2 is less sure than the known error says. In our repeats of gradients over 0.3 × 10²¹ V/m² that passed our other checks, our DFT code's and VASP's sizes differed by over a quarter at 17 of 48 sites of Ni and 12 of 44 of Ir, against 4% of all others.", "At Ni1, Ni2 and Zn, a coarser mesh of k-points may change the gradient by up to a quarter, or by 0.04 × 10²¹ V/m² where it is small.", "Where the asymmetry is near 1, Vzz's sign and axis say little."]}, "run_times": {"this_property": ["Our DFT code, r²SCAN single point with electric field gradients (9 atoms, 4,320 k-points): 28 s on 16 vCPUs (AMD EPYC).", "Our DFT code, r²SCAN single point with electric field gradients (9 atoms, 1,863 k-points): 48 s on 4 vCPUs (AMD EPYC).", "Our DFT code, r²SCAN single point (9 atoms, 882 k-points): 87 s on 4 vCPUs (Intel Xeon).", "Together these used 16 vCPU-minutes."]}}